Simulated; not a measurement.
{"film": "amorphous In–Ga oxide (In:Ga = 1:2)", "defect": "an oxygen vacancy", "method": "Plane-wave PAW DFT in VASP 6.6.1, with the potentials In_d, Ga_d_GW, Zn, O and H, at 450 eV, in a periodic amorphous cell of about 72 metal atoms, made self-consistent at the one k-point (¼, ¼, ¼). Each run begins with a rough one in PBEsol, which in a charged cell gives a BRMIX warning, as it starts from neutral atoms. Every run is a single point at a structure that r²SCAN relaxed in our DFT code, in a cell that a learned potential had quenched. A defect's structure is a minimum from a search about one site. It needn't be the lowest there, nor its charge the stable one. The cell has one defect for about 100 O, and a uniform background cancels any charge. Its O are matched to the perfect film's by the least movement, which also names any vacant site, and a distance from the defect is from the nearest of that site and its H. r²SCAN and LAK are meta-GGAs, and HSE06 is a screened hybrid. A quadrupole coupling, as NMR sees it, is C_Q = eQV_zz/h, where V_zz is the largest principal value in size of the electric field gradient at the nucleus, with the atoms at rest and no spin. η is that tensor's asymmetry, from 0 to 1, and near 1 the sign of C_Q means little. Q is 2.85783 for ²H, −25.58 for ¹⁷O, 772 for ¹¹⁵In, 107 for ⁷¹Ga and 122 for ⁶⁷Zn, in mb (Pyykkö, Mol. Phys. 116, 1328, 2018), the last good to 8%. The cores are frozen, so their polarisation is left out. The atoms described are any H, any hydroxyl's O, the nearest metal to any H on metal and, where electrons are trapped, the nearby metal or pair of metals whose spheres gain most s electrons in r²SCAN. Beside an H, those must also match the metals that hold the electrons in our DFT code. If that leaves no O or no metal, the most changed one is added, which is that within 4 Å whose 1s level the defect moves most, up or down. In, Ga and Zn count as bonded to O within 2.65, 2.35 and 2.5 Å, and to H within 2.45, 2.2 and 2.25, and H to O within 1.3.", "film's_making": "The film is modelled by 8 cubic, periodic and stoichiometric cells of 180 atoms, with no surface and no hydrogen of their own. A learned potential cooled each from a melt, at 10 K/ps from 1,900 to 700 K, at no pressure. r²SCAN relaxed the cells to zero pressure, though a cube keeps a shear stress of about 1 GPa, and aged them: it put a vacancy (neutral, and +2) or a proton at each O, or a hydride beside each metal atom, relaxed, undid that and relaxed again, and kept any form that was over 0.04 eV lower with no O–O or metal–metal bond. A wider search can still find lower ones. A sputtered or ALD film isn't made so, and its structure may differ.", "known_errors": "Against PySCF's r²SCAN with all electrons in 11 small molecules, the gradients at In, Ga and Zn were on average 10 to 12% too small with the usual potentials, and 2 to 4% with semicore ones, which free the next s and p shells. With either they were about 4% too small at O, and 3% too large at H. In four cells of amorphous InGaZnO₄, semicore potentials raised In's by 10%, Ga's by 9% and Zn's by 4%. No value here is corrected for that. In five defects' cells with the usual potentials, a cutoff of 600 eV or four k-points moved an element's in r²SCAN by under 1% on average. No larger cell was tried, and no second code has repeated a film.", "lab_check": "Against seven measured couplings of Zn, Ga and O in crystalline oxides and hydroxides, r²SCAN's median miss was 20%, which misses our bar of 15%, LAK's 20% and HSE06's 18%. r²SCAN's were 20 to 26% too small at three Ga, 43% at the one Zn, and up to 17% too large at three O. With semicore potentials, which we tried afterwards, its median miss was 18%. We found none at In or H, or in a film.", "series": "Quadrupole couplings: oxygen vacancies in amorphous In–Ga oxide (In:Ga = 1:2)", "cell": {"name": "cell 1, site 165", "atoms_with_no_defect": "In24 Ga48 O108", "side_Å": 13.02, "film's_density_g/cm³": 5.82}, "charge": "+2", "metals_about_the_vacant_site_in_the_perfect_film": "InGa2", "atoms_within_4_Å_of_the_defect_or_described_below,_by_their_numbers_in_this_cell,_xyz_in_Å": "the vacant site: 0.00 0.00 0.00; O 97: 0.53 0.50 1.21; O 100: -1.49 -0.53 -0.41; Ga 36: -0.84 -0.79 1.31; Ga 59: 0.06 1.90 0.19; In 17: -0.30 -0.13 -2.22; O 84: 0.19 1.87 -1.67; O 147: -2.10 0.32 2.18; O 141: 1.99 -0.39 -2.32; O 109: -1.75 2.53 0.11; O 156: 1.74 -2.56 0.20; In 1: 2.43 0.18 2.13; O 102: 3.24 -0.20 0.13; O 129: -0.27 -2.26 -2.35; O 120: -1.12 -2.32 2.27; O 163: 1.32 -1.45 2.82; Ga 34: 2.86 -1.61 -1.16; O 76: 1.17 3.29 0.60; Ga 40: -3.01 1.65 1.24; Ga 30: 0.68 -3.53 -1.07; O 142: -2.23 0.30 -3.02; In 19: -3.53 -0.22 -1.40; O 103: -1.19 -3.71 -0.39", "about_this_form": ["A wider search in r²SCAN has since found a lower form at this site and charge."], "nuclei": [{"nucleus": "¹⁷O of atom 97", "is": "the most changed O within 4 Å", "neighbours_(and_how_many_O_each_metal_has)": "Ga at 1.80 Å (4 O), Ga at 1.88 Å (4 O), In at 2.13 Å (5 O)", "from_the_defect_Å": 1.42, "in_the_perfect_film": "Ga at 1.86 Å (4 O), Ga at 1.88 Å (5 O), In at 2.10 Å (5 O)", "moved_from_there_Å": 1.4, "in_the_perfect_film_in_r²SCAN": {"C_Q_MHz": 6.27, "η": 0.25}, "C_Q_MHz": {"r²SCAN": 5.7, "LAK": 5.26, "HSE06": 5.96}, "η": {"r²SCAN": 0.21, "LAK": 0.23, "HSE06": 0.2}}, {"nucleus": "⁷¹Ga of atom 59", "is": "the most changed metal within 4 Å", "neighbours": "O at 1.80, 1.83, 1.87 and 1.92 Å; nearest metal Ga at 2.93 Å", "from_the_defect_Å": 1.91, "in_the_perfect_film": "O at 1.88, 1.88, 1.91, 1.96 and 2.07 Å; nearest metal Ga at 2.97 Å", "moved_from_there_Å": 0.15, "in_the_perfect_film_in_r²SCAN": {"C_Q_MHz": 23.8, "η": 0.28}, "C_Q_MHz": {"r²SCAN": -17.7, "LAK": -17.7, "HSE06": -18.4}, "η": {"r²SCAN": 0.81, "LAK": 0.81, "HSE06": 0.82}}], "other_atoms_within_4_Å": {"columns": "the atom (and its neighbours), its distance from the defect in Å, C_Q in MHz in the perfect film in r²SCAN, the same here in r²SCAN, LAK and HSE06, and η here in r²SCAN", "rows": ["O 100 (In2Ga) 1.64 4.16 4.90 4.66 5.07 0.51", "Ga 36 (4 O) 1.74 -19.1 -20.4 -20.5 -21.4 0.55", "In 17 (6 O) 2.24 156 134 132 140 0.73", "O 84 (In2Ga, was In2Ga2) 2.52 1.72 3.94 3.73 4.12 0.58", "O 147 (Ga3) 3.04 6.04 5.64 5.27 5.84 0.29", "O 141 (InGa2) 3.08 4.37 4.99 4.74 5.16 0.55", "O 109 (Ga3) 3.08 6.12 6.18 5.86 6.36 0.33", "O 156 (Ga3) 3.10 6.46 5.82 5.47 6.03 0.41", "In 1 (5 O) 3.24 -171 286 281 300 0.71", "O 102 (InGa2) 3.25 6.17 6.28 5.85 6.51 0.14", "O 129 (InGa3) 3.27 -1.60 -2.21 -2.16 -2.25 0.54", "O 120 (InGa2) 3.44 -5.67 6.11 5.71 6.34 0.87", "O 163 (InGa2) 3.44 4.49 4.94 4.71 5.11 0.73", "Ga 34 (5 O) 3.48 9.8 -8.0 -8.0 -8.2 0.93", "O 76 (Ga3, was InGa3) 3.55 4.83 4.92 4.64 5.07 0.55", "Ga 40 (4 O) 3.65 -11.4 -13.8 -13.7 -14.4 0.23", "Ga 30 (5 O) 3.75 17.6 14.9 15.0 15.6 0.52", "O 142 (In2Ga) 3.77 5.14 4.15 -3.88 4.43 0.99", "In 19 (6 O) 3.80 155 -172 170 179 0.99", "O 103 (InGa2, was In2Ga2) 3.92 3.68 4.65 4.41 4.83 0.67"]}, "run_times": ["r²SCAN ground state, with core levels and field gradients, in VASP, 2 runs (179 to 180 atoms): 533 to 845 s each on 16 vCPUs (AMD EPYC).", "LAK ground state, with core levels and field gradients, in VASP (179 atoms): 950 s on 16 vCPUs (Intel Xeon).", "HSE06 ground state, with core levels and field gradients, in VASP (179 atoms): 3,285 s on 16 vCPUs (Intel Xeon)."]}